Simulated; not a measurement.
{"formula": "C3H8ClNO4", "space_group": "P2_1/c", "property": "electric field gradients and quadrupole couplings", "method": {"name": "r²SCAN+rVV10", "program": "dft", "known_error": "In our tests on 74 crystals, 83 quadrupole couplings of various elements lay typically 10% from the measured ones, and within 25% four times in five, though small ones can be far off."}, "notes": ["The gradients are for atoms at rest. Vzz is the tensor's principal value of largest size. A coupling is the size of eQVzz/h, for the isotope's tabulated quadrupole moment Q (Stone, IAEA, INDC(NDS)-0833, 2021). A site's number counts its element's sites in the structure's order.", "Our tests had no ²H, and no ¹⁴N in a molecule. Where water or a CH₃, NH₃ or NH₄ group turns, a measured coupling is an average, and can be far smaller.", "The remaining notes are on the crystal's structure and ground state.", "In a crystal of molecules, the gap in r²SCAN+rVV10 was typically 35 to 45% narrower than by G₀W₀ in our tests."], "caution": "Some of these results are doubtful; see the notes after them.", "values": {"sites": {"C1": {"Vzz_1e21_V_per_m2": 1.85, "asymmetry": 0.26}, "C2": {"Vzz_1e21_V_per_m2": 1.81, "asymmetry": 0.13}, "C3": {"Vzz_1e21_V_per_m2": 4.27, "asymmetry": 0.54}, "H1": {"Vzz_1e21_V_per_m2": 2.88, "asymmetry": 0.05, "isotope": "2H", "quadrupole_coupling_size_MHz": 0.199, "highest_NQR_line_MHz": 0.152}, "H2": {"Vzz_1e21_V_per_m2": 2.91, "asymmetry": 0.06, "isotope": "2H", "quadrupole_coupling_size_MHz": 0.201, "highest_NQR_line_MHz": 0.154}, "H3": {"Vzz_1e21_V_per_m2": 2.87, "asymmetry": 0.11, "isotope": "2H", "quadrupole_coupling_size_MHz": 0.198, "highest_NQR_line_MHz": 0.154}, "H4": {"Vzz_1e21_V_per_m2": 2.93, "asymmetry": 0.07, "isotope": "2H", "quadrupole_coupling_size_MHz": 0.202, "highest_NQR_line_MHz": 0.155}, "H5": {"Vzz_1e21_V_per_m2": 2.88, "asymmetry": 0.07, "isotope": "2H", "quadrupole_coupling_size_MHz": 0.199, "highest_NQR_line_MHz": 0.153}, "H6": {"Vzz_1e21_V_per_m2": 2.77, "asymmetry": 0.03, "isotope": "2H", "quadrupole_coupling_size_MHz": 0.191, "highest_NQR_line_MHz": 0.145}, "H7": {"Vzz_1e21_V_per_m2": 3.0, "asymmetry": 0.03, "isotope": "2H", "quadrupole_coupling_size_MHz": 0.208, "highest_NQR_line_MHz": 0.158}, "H8": {"Vzz_1e21_V_per_m2": 2.85, "asymmetry": 0.04, "isotope": "2H", "quadrupole_coupling_size_MHz": 0.197, "highest_NQR_line_MHz": 0.15}, "O1": {"Vzz_1e21_V_per_m2": 19.3, "asymmetry": 0.02, "isotope": "17O", "quadrupole_coupling_size_MHz": 11.9, "highest_NQR_line_MHz": 3.58}, "O2": {"Vzz_1e21_V_per_m2": 19.3, "asymmetry": 0.04, "isotope": "17O", "quadrupole_coupling_size_MHz": 12.0, "highest_NQR_line_MHz": 3.58}, "O3": {"Vzz_1e21_V_per_m2": 19.7, "asymmetry": 0.05, "isotope": "17O", "quadrupole_coupling_size_MHz": 12.2, "highest_NQR_line_MHz": 3.65}, "O4": {"Vzz_1e21_V_per_m2": 19.9, "asymmetry": 0.09, "isotope": "17O", "quadrupole_coupling_size_MHz": 12.3, "highest_NQR_line_MHz": 3.69}, "N": {"Vzz_1e21_V_per_m2": 1.79, "asymmetry": 0.37, "isotope": "14N", "quadrupole_coupling_size_MHz": 0.887, "highest_NQR_line_MHz": 0.747}, "Cl": {"Vzz_1e21_V_per_m2": -0.99, "asymmetry": 0.92, "Vzz_axis": "at 32° to its shortest bond (to O)", "isotope": "35Cl", "quadrupole_coupling_size_MHz": 1.96, "highest_NQR_line_MHz": 1.11}}}, "structure": {"cell": {"a": 8.019, "b": 7.972, "c": 9.528, "beta": 100.31}, "sites": [["C", "4e", 0.0776, 0.227, 0.3168], ["C", "4e", 0.1158, 0.1602, 0.6996], ["C", "4e", 0.1473, 0.1558, 0.1947], ["H", "4e", 0.0532, 0.6992, 0.1784], ["H", "4e", 0.0115, 0.1108, 0.6228], ["H", "4e", 0.0678, 0.0786, 0.1169], ["H", "4e", 0.1622, 0.2335, 0.4187], ["H", "4e", 0.2245, 0.0778, 0.7244], ["H", "4e", 0.334, 0.5251, 0.7513], ["H", "4e", 0.3763, 0.1105, 0.1298], ["H", "4e", 0.3967, 0.1692, 0.2998], ["O", "4e", 0.2233, 0.6363, 0.495], ["O", "4e", 0.3228, 0.5828, 0.0183], ["O", "4e", 0.3541, 0.7434, 0.8154], ["O", "4e", 0.4816, 0.1906, 0.9597], ["N", "4e", 0.3249, 0.099, 0.2205], ["Cl", "4e", 0.3523, 0.7514, 0.4682]], "relaxed_in": "r²SCAN+rVV10", "starting_structure": "a measured one from the Crystallography Open Database"}, "ground_state": {"method": "r²SCAN+rVV10", "program": "dft", "energy_above_hull_meV_per_atom": 662, "magnetic_order": "none"}, "notes_on_the_results": {"notes": ["By Löwdin's projections, Cl's p orbital along the axis of Vzz holds 1.00 electrons, and the two across it 1.01 each on average. These counts move charge from anions to cations, so they compare only between sites with like neighbours, and to about 0.03 electron. In our tests an imbalance of under 0.2 electron followed the gradient poorly.", "Where the asymmetry is near 1, Vzz's sign and axis say little.", "The remaining notes are on the crystal's structure and ground state.", "Its volume ends 9% smaller than in the measured structure from which it began. The calculation leaves out thermal and zero-point expansion."]}, "run_times": {"this_property": ["r²SCAN+rVV10 single point with electric field gradients (68 atoms, 60 k-points): 34 s on 16 vCPUs (Intel Xeon).", "r²SCAN+rVV10 single point (68 atoms, 60 k-points): 53 s on 16 vCPUs (Intel Xeon).", "Together these used 23 vCPU-minutes."]}}